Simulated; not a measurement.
{"formula": "Hf2ZrGa", "space_group": "P4/mmm", "property": "optical response and colour of a metal", "method": {"name": "r²SCAN", "program": "dft", "known_error": "In our tests on 21 metals, its reflectance near 633 nm missed the measured one by 4 percentage points in the median, but by 19 to 28 in copper, TiN and AuAl₂, and in an earlier test by 38 in VN."}, "notes": ["The spectrum is that of independent particles, without local fields or spin–orbit coupling. The free electrons' damping isn't calculated, but taken as 0.1 eV. The transitions between bands are smeared by 0.1 eV, and their lifetimes, which would smooth peaks and dips, are left out.", "A reflectance is a flat surface's at normal incidence, and the colour is that of its mirror reflection in daylight. They and ε are means over polarisations. The film is free-standing and has that mean ε, and the sunlight is AM1.5G. The sphere is far smaller than the wavelength, and a value for a range is a mean over photon energy.", "The lowest plasmon is taken as the first energy at which ε₁ rises through zero with an ε₂ under 2, or under 5 if that zero is sharp. The strongest peak of energy loss can lie far higher. Over 8 eV ε₁ often grazes zero, so the plasmon can be many eV wide, and another zero could have counted. Its energy hasn't been tested against measurement."], "values": {"unscreened_plasma_energy_of_free_electrons_eV": 4.02, "least_unscreened_plasma_energy_over_polarisations_eV": 3.95, "polarisation_of_plasmon_and_onset": "none, as they are those of the mean ε", "lowest_plasmon_eV": 16.92, "interband_onset_eV": null, "reflectance_percent": {"450 nm": 53, "550 nm": 59, "633 nm": 62, "650 nm": 61}, "permittivity_at_633_nm": {"ε1": -4.4, "ε2": 28}, "interband_ε2": {"0.5 eV": 58, "0.75 eV": 57, "1 eV": 60, "1.25 eV": 40, "1.5 eV": 34, "2 eV": 26, "3 eV": 16, "5 eV": 8.5}, "plasmonic_quality_−ε1/ε2_at_633_nm": 0.16, "colour_CIELAB": {"L*": 81, "a*": 1, "b*": 5, "C*": 5}, "sunlight_absorbed_by_an_opaque_piece_percent": 38, "daylight_through_a_10_nm_film_percent": 20, "width_of_hyperbolic_range_eV": 0.0, "absorption_of_a_small_sphere_in_water_um2_per_um3": {"400 to 700 nm": 14, "700 to 1350 nm": 3.9}, "mean_interband_ε2_from_800_to_2500_nm": 50}, "structure": {"cell": {"a": 4.307, "c": 4.318}, "sites": [["Hf", "2e", 0, 0.5, 0.5], ["Zr", "1a", 0, 0, 0], ["Ga", "1c", 0.5, 0.5, 0]], "relaxed_in": "r²SCAN", "starting_structure": "a calculated one from the Alexandria database"}, "ground_state": {"method": "r²SCAN", "program": "dft", "energy_above_hull_meV_per_atom": 93, "magnetic_order": "none"}, "notes_on_the_results": {"notes": ["The free electrons' plasma energy is 4.02 eV (3.9 across c and 4.2 along c). The mean ε₁ first rises through zero at 0.55 eV, but with an ε₂ of 68 that is too damped to count as a plasmon. The lowest zero that is sharp, or has little loss, is the plasmon at 16.92 eV.", "Up to 8 eV, the mean ε₂ of the transitions between bands has local peaks of 59 at 0.6 eV and 8.5 at 7.2 eV. It is already over 1 at 0.3 eV, the lowest energy that is looked at, so no onset is given. A clear window, in which it stays under 1 just above the plasmon, is looked for only where the plasmon lies under 5 eV.", "The absorption of a small sphere of it in water has no strong, clear peak between 0.5 and 5 eV, but rises to 63 μm² per μm³ by 5 eV. The sphere's plasmon needs ε₁ near −3.5 and a small ε₂.", "From 6.02 eV to 6.23 eV, ε₁ is negative for one polarisation and positive for another, and that is the widest of several such stretches. But to count as hyperbolic it has to be larger in size than ε₂ in both, and no such range is 0.05 eV wide. Within that stretch it comes nearest at 6.12 eV, where ε is 0.62 + 7.4i across c and −1.5 + 6.8i along c."]}, "run_times": {"this_property": ["r²SCAN single point with independent-particle optics (4 atoms, 686 k-points, 78 bands, k·p interpolation between the k-points): 45 s on 4 vCPUs (AMD EPYC)."]}}